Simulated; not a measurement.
{"formula": "MgMnAs2O7", "space_group": "P2_1/c", "property": "Bader charges", "method": {"name": "r²SCAN+U (U = 1.7 eV on Mn), with Bader's analysis of the density", "program": "our DFT code", "known_error": "In our tests on over 100 crystals, our DFT code's and VASP's mean charges of an element differed by 0.01 e in the median, and by about 0.3 e at most, in perchlorates, where our DFT code's match a calculation with all the electrons."}, "notes": ["Sites are numbered by element in the order of the structure's list, and are given only where an element's atoms differ by 0.05 e or more.", "A Bader charge is not an oxidation state: in a salt it's usually smaller, and in an alloy it also counts how the atoms share the space.", "Our own script averages the atoms' charges, and gives any maximum of the density on a bond between two like atoms of a non-metal or metalloid to those atoms.", "The remaining notes are on the crystal's structure and ground state.", "In our tests on oxides of divalent Mn or Ni, the gap in r²SCAN with a U was mostly too narrow, by up to 1.8 eV.", "r²SCAN+U can choose the wrong magnetic order, or give one to a crystal that really has none."], "caution": "The crystal's structure or ground state is in some doubt; see the notes after the results.", "structure": {"cell": {"a": 7.269, "b": 8.67, "c": 9.561, "beta": 116.76}, "sites": [["Mg", "4e", 0.2413, 0.0632, 0.122], ["Mn", "4e", 0.2588, 0.0556, 0.6254], ["As", "4e", 0.0226, 0.7387, 0.7151], ["As", "4e", 0.4793, 0.7449, 0.0393], ["O", "4e", 0.0048, 0.5814, 0.6087], ["O", "4e", 0.1462, 0.2472, 0.71], ["O", "4e", 0.0355, 0.5985, 0.126], ["O", "4e", 0.2486, 0.6963, 0.8808], ["O", "4e", 0.3561, 0.2539, 0.5393], ["O", "4e", 0.4571, 0.5921, 0.6226], ["O", "4e", 0.4933, 0.0876, 0.3507]], "relaxed_in": "r²SCAN+U (U = 1.7 eV on Mn)", "starting_structure": "a calculated one from the Materials Project"}, "values": {"mean_charges_e": {"Mg": 1.78, "Mn": 1.6, "As": 2.88, "O": -1.31}, "charges_of_unlike_sites_e": {"O1": -1.34, "O2": -1.32, "O3": -1.28, "O4": -1.29, "O5": -1.32, "O6": -1.31, "O7": -1.3}, "mean_basin_volumes_Å3": {"Mg": 4.9, "Mn": 10.8, "As": 7.3, "O": 14.9}}, "ground_state": {"method": "r²SCAN+U", "program": "our DFT code", "energy_above_hull_meV_per_atom": 0, "magnetic_order": "antiferromagnetic"}, "notes_on_the_results": {"notes": ["The remaining notes are on the crystal's structure and ground state.", "The crystal's relaxation moved far from the starting structure."]}, "run_times": {"this_property": ["Our DFT code, r²SCAN+U single point with Bader charges (44 atoms, 72 k-points, spin-polarised): 3.1 min on 16 vCPUs (AMD EPYC)."]}}